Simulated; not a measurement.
{"formula": "Co9Se8", "space_group": "Fm-3m", "property": "surface energy and work function", "of": {"face": "(1 1 0)", "termination": "half a plane of Co4Se4, with Co5Se4 at 1.87 Å beneath it as cut"}, "method": {"name": "r²SCAN on a slab", "program": "dft"}, "notes": ["The cut leaves half of one plane on each side, and a face that ends in a whole plane can have very different values.", "The cut breaks 10.4 Co–Se (2.30 to 2.47 Å) bonds per nm², for the two new faces together.", "The slab is bare and stoichiometric. A learned potential (PET-OMat) chose its cut and starting positions, from which r²SCAN relaxed it.", "The remaining notes are on the crystal's structure and ground state.", "r²SCAN can give a metal moments that are too large, or that the real one lacks, and can choose the wrong order.", "r²SCAN puts the magnetic metals Cr, Fe and Co too low in energy beside many of their compounds, so this crystal's energy above the hull may be too high."], "caution": "Some of these results are doubtful; see the notes after them.", "structure": {"cell": {"a": 10.42}, "sites": [["Co", "4a", 0, 0, 0], ["Co", "32f", 0.378, 0.378, 0.378], ["Se", "8c", 0.25, 0.25, 0.25], ["Se", "24e", 0.2358, 0, 0]], "relaxed_in": "r²SCAN", "starting_structure": "a calculated one from the Materials Project", "slab": {"atoms": 51, "thickness_A": 11.0, "surface_cell": {"a": 7.36, "b": 10.44, "gamma": 90.3}}}, "values": {"surface_energy_J_per_m2": null, "work_function_eV": null}, "ground_state": {"method": "r²SCAN", "program": "dft", "energy_above_hull_meV_per_atom": 88, "magnetic_order": "ferrimagnetic", "kind_of_order_is_decided_in_this_method": false}, "notes_on_the_results": {"notes": ["The slab, or the cell that it's set against, may not have kept the crystal's state of spins and orbitals. More than 3.5 Å below the face, neighbouring atoms move 0.5 Å against each other as the slab relaxes, so it may no longer be a piece of this crystal. So its figures are unreliable, and none is given as a value.", "The remaining notes are on the crystal's structure and ground state.", "The magnetic order is undecided, since the lowest states are too close to rank with confidence.", "In its magnetic order, a distortion strains the crystal by up to 0.5% and shifts atoms by up to 0.02 Å, which is averaged out in the structure that is given."], "on_the_method": {"known_error": "None applies, since it gives no value."}}, "run_times": {"this_property": ["The learned potential PET-OMat, first guess at the structure, which DFT may not use (17 atoms): 14 s on 4 vCPUs (AMD EPYC).", "The learned potential PET-OMat, screening and relaxations of candidate slabs, 3 runs (at most 96 atoms): from 63 s (1 face) to 4.6 min (7 faces) on 16 vCPUs (AMD EPYC), summing to 8.5 min.", "r²SCAN relaxation in a fixed cell, 4 runs (spin-polarised, cell with vacuum): from 3.6 min (34 atoms, 25 k-points, 10 steps) to 28 min (68 atoms, 15 k-points, 21 steps) on 16 vCPUs, summing to 53 min.", "r²SCAN single point, 8 runs (spin-polarised): from 83 s (17 atoms, 832 k-points) to 14 min (68 atoms, 40 k-points, cell with vacuum) on 16 vCPUs, summing to 37 min.", "Together these used 26 vCPU-hours.", "These runs were for 4 cuts of its faces together."]}}